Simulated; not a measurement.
{"formula": "Sr2IrSn2", "space_group": "C2/m", "property": "relaxed structure and formation energy", "method": {"name": "r²SCAN", "program": "dft", "known_error": "On alloys and other crystals with few anions or none in our tests, it missed measured formation enthalpies by 0.05 eV per atom and volumes by 1.5% on average. Its competing phases and elements may have used any of our builds. Put on one zero, their energies agreed within 0.13 meV per atom in nine of ten, but about one magnetic run in fifty ended in another state."}, "notes": ["A learned potential took the relaxation's first steps, and DFT finished it. No distortion of lower symmetry was looked for, except any that an order of spins or orbitals brings, so the crystal may be unstable against one.", "The values with spin–orbit coupling rest on a further run, with no atom moved. All the others leave it out.", "The hull is built from a list of measured and predicted phases of these elements, in the same method. Most of those were relaxed by a learned potential and then loosely by DFT, which in a few left the potential's cell as it was.", "In our tests the cohesive energies of 22 transition metals missed by 0.4 eV per atom on average, and a compound carries its elements' errors in proportion.", "The states at the Fermi level are averaged over about 0.1 eV.", "A label such as Sr1 counts that element's sites, in the structure's order.", "The formation energy is relative to fcc Sr (ferromagnetic in r²SCAN, unlike the real metal; the moments lower that metal by about 8 meV per Sr atom), fcc Ir and grey Sn.", "Our list of phases has no other structure of this formula, so none was compared.", "r²SCAN puts grey tin, the reference for Sn, about 0.1 eV per atom too far below white tin, the metal (against the real difference in Mehl et al., arXiv:2010.07168). So a metal's formation energy can be about 0.1 eV too high for each Sn atom, as our fit to measured intermetallics also finds, with a wide scatter. That changes its energy above the hull only where elemental Sn is a competing phase."], "structure": {"cell": {"a": 11.796, "b": 4.713, "c": 11.554, "beta": 116.97}, "sites": [["Sr", "4i", 0.0075, 0, 0.1657], ["Sr", "4i", 0.1882, 0, 0.6134], ["Ir", "4i", 0.2844, 0, 0.1611], ["Sn", "4i", 0.3172, 0, 0.94], ["Sn", "4i", 0.49, 0, 0.6252]], "relaxed_in": "r²SCAN", "before_relaxation": {"source": "a calculated one from the Alexandria database", "space_group": "C2/m", "cell": {"a": 11.777, "b": 4.748, "c": 11.593, "beta": 116.73}, "sites": [["Sr", "4i", 0.007, 0, 0.1664], ["Sr", "4i", 0.1883, 0, 0.6133], ["Ir", "4i", 0.2838, 0, 0.1614], ["Sn", "4i", 0.3195, 0, 0.9402], ["Sn", "4i", 0.4888, 0, 0.6249]]}}, "values": {"formation_energy_eV_per_atom": -0.649, "energy_above_hull_meV_per_atom": 29, "cohesive_energy_eV_per_atom": 4.1, "band_gap_eV": 0.0, "states_at_fermi_level_per_eV_per_atom": 0.58, "unenhanced_sommerfeld_coefficient_mJ_per_K2_per_mol_of_atoms": 1.38, "density_g_per_cm3": 7.02, "volume_Å3_per_atom": 28.62, "magnetic_order": "none", "formation_energy_with_spin_orbit_eV_per_atom": -0.644, "band_gap_with_spin_orbit_eV": 0.0, "states_at_fermi_level_with_spin_orbit_per_eV_per_atom": 0.55, "dimensions_of_bonding": 3, "is_polar": false, "nearest_neighbours_Å": {"Ir–Sn": 2.66, "Sr–Ir": 3.29, "Sr–Sn": 3.37}, "neighbours": {"Sr1": "4 Ir (1 at 3.29, 2 at 3.51 and 1 at 3.78 Å), 7 Sn at 3.37 to 3.69 Å and 4 Sr (1 at 3.75, 2 at 4.08 and 1 at 4.15 Å)", "Sr2": "6 Sn (3 at 3.37, 1 at 3.50 and 2 at 3.51 Å), 2 Ir at 3.42 Å and 6 Sr at 4.00 to 4.24 Å", "Ir": "4 Sn (2 at 2.66, 1 at 2.69 and 1 at 2.75 Å) and 5 Sr (1 at 3.29, 2 at 3.42 and 2 at 3.51 Å)", "Sn1": "3 Ir (2 at 2.66 and 1 at 2.75 Å), 6 Sr at 3.37 to 3.69 Å and 2 Sn at 3.46 Å", "Sn2": "1 Ir at 2.69 Å, 1 Sn at 3.01 Å and 7 Sr (4 at 3.37, 1 at 3.50 and 2 at 3.51 Å)"}, "lowest_mixture_of_other_formulas": [{"formula": "SrSn", "space_group": "Cmcm", "share_of_atoms": 0.467, "formation_energy_eV_per_atom": -0.795, "structure_is_from": "the Materials Project"}, {"formula": "Sr3Ir4Sn4", "space_group": "I-43m", "share_of_atoms": 0.367, "formation_energy_eV_per_atom": -0.583, "structure_is_from": "the Materials Project"}, {"formula": "Sr2Ir2Sn", "space_group": "C2/c", "share_of_atoms": 0.167, "formation_energy_eV_per_atom": -0.554, "structure_is_from": "OQMD"}], "energy_above_that_mixture_meV_per_atom": 29}, "notes_on_the_results": {"notes": ["The relaxed crystal is itself among the listed phases, one from Alexandria.", "No lower state came from starting with parallel or opposed spins."]}, "run_times": {"relaxation_and_ground_state": ["The learned potential PET-MAD, first guess at the structure, which DFT may not use (10 atoms): 17 s on 4 vCPUs (AMD EPYC).", "r²SCAN single point, 5 runs (10 atoms): from 18 s (128 k-points, light settings) to 25 s (180 k-points, light settings) on 4 vCPUs (AMD EPYC), summing to 1.8 min.", "r²SCAN single point, 8 runs: from 10 s (10 atoms, 128 k-points, spin-polarised, light settings) to 23 s (20 atoms, 90 k-points, spin-polarised, light settings) on 16 vCPUs (AMD EPYC), summing to 2.1 min.", "r²SCAN relaxation (10 atoms, 128 k-points, 6 steps): 17 s on 16 vCPUs (AMD EPYC).", "r²SCAN single point with band energies (10 atoms, 196 k-points, bands at 270 k-points): 23 s on 16 vCPUs (AMD EPYC).", "r²SCAN single point with density of states (10 atoms, 100 k-points, 800-point k-mesh for the density of states): 11 s on 16 vCPUs (AMD EPYC).", "r²SCAN+SOC single point with density of states (10 atoms, 100 k-points, 800-point k-mesh for the density of states): 59 s on 16 vCPUs (AMD EPYC).", "Together these used 72 vCPU-minutes."]}}